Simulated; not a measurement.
{"formula": "Ba5Ag2Zn", "space_group": "I4/mcm", "property": "electric field gradients and quadrupole couplings", "method": {"name": "r²SCAN", "program": "dft", "known_error": "In our tests on 74 crystals, none a known magnet or with a U, 83 quadrupole couplings lay typically 10% from the measured ones, but small ones can be far off, and in four salts with nearly degenerate d orbitals Fe's Mössbauer splittings were mostly 1.6 to 3 times too large."}, "notes": ["The gradients are those of the magnetic state, whose order, uneven filling of the orbitals or slight distortion can give a site a gradient or an asymmetry that the structure's symmetry forbids.", "The remaining notes are on the crystal's structure and ground state.", "r²SCAN can give a metal moments that are too large, or that the real one lacks, and can choose the wrong order."], "caution": "Some of these results are doubtful; see the notes after them.", "structure": {"cell": {"a": 8.91, "c": 16.747}, "sites": [["Ba", "4c", 0, 0, 0], ["Ba", "16l", 0.1725, 0.6725, 0.1433], ["Ag", "8h", 0.3858, 0.8858, 0], ["Zn", "4a", 0, 0, 0.25]], "relaxed_in": "r²SCAN", "starting_structure": "a calculated one from the Alexandria database"}, "values": {"sites": null}, "ground_state": {"method": "r²SCAN", "program": "dft", "energy_above_hull_meV_per_atom": 28, "magnetic_order": "ferromagnetic"}, "notes_on_the_results": {"notes": ["The gradients are for atoms at rest. Vzz is the tensor's principal value of largest size, in 10²¹ V/m², and η its asymmetry. C_Q is the size of eQVzz/h, for ⁶⁷Zn, which has spin 5/2 and Q = +122 mb (Stone, IAEA, INDC(NDS)-0833, 2021). A site's number counts its element's sites in the structure's order. None is given as a value, since a gradient at Zn didn't settle.", "The gradient at Zn didn't settle, since its Vzz of about −1.93 changes by 0.49 on a coarser mesh of k-points.", "Vzz at other sites: Ba1 +3.27, Ba2 −1.27, Ag −4.71.", "At another element's site that isn't called unsure, a coarser mesh of k-points may change the gradient by up to a quarter, or by 0.04 × 10²¹ V/m² where it is small."]}, "run_times": {"this_property": ["r²SCAN single point with electric field gradients, 2 runs (16 atoms, spin-polarised): 1.7 min (147 k-points) and 2.0 min (288 k-points) on 16 vCPUs (AMD EPYC)."]}}